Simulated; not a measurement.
{"formula": "SrIrAgGe", "space_group": "P4/nmm", "property": "Bader charges", "method": {"name": "r²SCAN, with Bader's analysis of the density", "program": "our DFT code", "known_error": "In our tests on over 100 crystals, our DFT code's and VASP's mean charges of an element differed by 0.01 e in the median, and by about 0.3 e at most, in perchlorates, where our DFT code's match a calculation with all the electrons."}, "notes": ["A Bader charge is not an oxidation state: in a salt it's usually smaller, and in an alloy it also counts how the atoms share the space.", "Our own script averages the atoms' charges, and gives any maximum of the density on a bond between two like atoms of a non-metal or metalloid to those atoms.", "Electrons between the atoms, as in an electride, count as an atom's unless the density has a maximum there.", "The values leave out spin–orbit coupling."], "values": {"mean_charges_e": {"Sr": 1.4, "Ir": -0.82, "Ag": -0.46, "Ge": -0.12}, "mean_basin_volumes_Å3": {"Sr": 19.7, "Ir": 20.9, "Ag": 29.0, "Ge": 22.1}}, "structure": {"origin_choice": 2, "cell": {"a": 4.109, "c": 10.858}, "sites": [["Sr", "2c", 0.25, 0.25, 0.2535], ["Ir", "2a", 0.75, 0.25, 0], ["Ag", "2b", 0.75, 0.25, 0.5], ["Ge", "2c", 0.25, 0.25, 0.8762]], "relaxed_in": "r²SCAN", "starting_structure": "a calculated one from the Alexandria database"}, "ground_state": {"method": "r²SCAN", "program": "our DFT code", "energy_above_hull_meV_per_atom": 87, "magnetic_order": "none"}, "run_times": {"this_property": ["Our DFT code, r²SCAN single point with Bader charges (8 atoms, 486 k-points): 27 s on 4 vCPUs (Intel Xeon)."]}}